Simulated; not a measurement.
{"formula": "TlCuPtCl6", "space_group": "P312", "property": "spin–orbit splittings at the band edges", "method": {"name": "r²SCAN with spin–orbit coupling", "program": "dft", "known_error": "In our tests on 11 semiconductors with no atom heavier than tellurium, r²SCAN's split-off energies were typically 5% under the measured ones (in Carrier and Wei, arXiv:cond-mat/0403409), while its gaps are usually too narrow, and its spin splittings have had only one test against measurement (Sakano et al., arXiv:1205.3005)."}, "notes": ["The bands, and so the gap, were made self-consistent with spin–orbit coupling, with no atom moved.", "Coordinates of k are in the reciprocal axes of the conventional cell.", "The remaining notes are on the crystal's structure and ground state.", "r²SCAN binds monovalent Cu in halides too weakly against divalent Cu and the metal, by 0.3 to 0.5 eV for each Cu atom in our tests against measurement. So it makes the real CuCl, CuBr and CuI unstable, and halides with less Cu too stable.", "r²SCAN+rVV10 puts Cu's and Ag's filled d levels too high, so such a compound's gap is typically 1 to 2 eV too narrow, and can close."], "structure": {"cell": {"a": 6.32, "c": 6.83}, "sites": [["Tl", "1a", 0, 0, 0], ["Cu", "1d", "1/3", "2/3", 0.5], ["Pt", "1f", "2/3", "1/3", 0.5], ["Cl", "6l", 0.3738, 0.0173, 0.6953]], "relaxed_in": "r²SCAN+rVV10", "starting_structure": "a calculated one from the Alexandria database"}, "values": {"r²SCAN_gap_without_the_coupling_eV": 0.11, "r²SCAN_gap_with_the_coupling_eV": 0.13, "valence_top_at": "near k = (0.67, −0.33, 0.25)", "conduction_bottom_at": "near k = (0.67, −0.33, 0.38)", "valence_spin_splitting_meV": 2, "conduction_spin_splitting_meV": 8}, "ground_state": {"method": "r²SCAN+rVV10", "program": "dft", "energy_above_hull_meV_per_atom": 110, "magnetic_order": "none"}, "notes_on_the_results": {"notes": ["Without the coupling, neither edge is a threefold level that lies clear of the other bands, so no split-off energy is given.", "Spins at the valence edge: the band's two branches lie 2.0 meV apart. The edge is a valley away from the k-points at which time reversal makes them meet, so it has no linear coefficient.", "Spins at the conduction edge: the band's two branches lie 8.2 meV apart. The edge is a valley away from the k-points at which time reversal makes them meet, so it has no linear coefficient. Of such points the band comes nearest to the edge at L, 270 meV higher, near which its branches part by 2αk, with α of 0.40 eV Å along [0 2 1] and 0.07 across it."]}, "run_times": {"this_property": ["r²SCAN single point, 2 runs (9 atoms): 10 s (4×4×4 k-mesh) and 17 s (192 k-points) on 4 vCPUs (Intel Xeon).", "r²SCAN single point with band energies (9 atoms, 5×5×5 k-mesh, bands at 97 k-points): 14 s on 16 vCPUs (Intel Xeon).", "r²SCAN single point with band energies (9 atoms, 5×5×5 k-mesh, bands at 13 k-points): 15 s on 4 vCPUs (Intel Xeon).", "r²SCAN+SOC single point with band energies (9 atoms, 81 k-points, with a search for the band edges over many further k-points): 48 s on 16 vCPUs (Intel Xeon).", "Together these used 19 vCPU-minutes."]}}